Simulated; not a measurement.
{"formula": "Sc6AuBi2", "space_group": "P-62m", "property": "relaxed structure and formation energy", "method": {"name": "r²SCAN", "program": "dft", "known_error": "On compounds other than oxides and halides in our tests, it missed measured formation enthalpies by 0.06 eV per atom and volumes by 1.6% on average. Its competing phases and elements may have used any of our builds. Put on one zero, their energies agreed within 0.13 meV per atom in nine of ten, but about one magnetic run in fifty ended in another state."}, "notes": ["A learned potential took the relaxation's first steps, and DFT finished it. No distortion of lower symmetry was looked for, except any that an order of spins or orbitals brings, so the crystal may be unstable against one.", "The values with spin–orbit coupling rest on a further run, with no atom moved and the spins started along c. All the others leave it out.", "The hull is built from a list of measured and predicted phases of these elements, in the same method. Most of those were relaxed by a learned potential and then loosely by DFT, which in a few left the potential's cell as it was.", "In our tests the cohesive energies of 22 transition metals missed by 0.4 eV per atom on average, and a compound carries its elements' errors in proportion.", "Without spin–orbit coupling, which lowers free atoms of Tl, Pb, Bi and Po, the cohesive energy is too high.", "The states at the Fermi level are averaged over about 0.1 eV.", "A label such as Sc1 counts that element's sites, in the structure's order.", "The formation energy is relative to hcp Sc (ferromagnetic in r²SCAN, unlike the real metal; the moments lower that metal by about 40 meV per Sc atom), fcc Au and rhombohedral Bi.", "Our list of phases has no other structure of this formula, so none was compared.", "r²SCAN can give a metal moments that are too large, or that the real one lacks, and can choose the wrong order."], "structure": {"cell": {"a": 7.815, "c": 4.066}, "sites": [["Sc", "3f", 0.3981, 0, 0], ["Sc", "3g", 0.7588, 0, 0.5], ["Au", "1a", 0, 0, 0], ["Bi", "2d", "1/3", "2/3", 0.5]], "relaxed_in": "r²SCAN", "before_relaxation": {"source": "a calculated one from the Alexandria database", "space_group": "P-62m", "cell": {"a": 7.941, "c": 3.94}, "sites": [["Sc", "3f", 0.3907, 0, 0], ["Sc", "3g", 0.7522, 0, 0.5], ["Au", "1a", 0, 0, 0], ["Bi", "2d", "1/3", "2/3", 0.5]]}}, "values": {"formation_energy_eV_per_atom": -0.65, "energy_above_hull_meV_per_atom": 29, "cohesive_energy_eV_per_atom": 4.22, "band_gap_eV": 0.0, "states_at_fermi_level_per_eV_per_atom": 0.61, "unenhanced_sommerfeld_coefficient_mJ_per_K2_per_mol_of_atoms": 1.45, "density_g_per_cm3": 6.83, "volume_Å3_per_atom": 23.9, "magnetic_order": "ferromagnetic", "kind_of_order_is_decided_in_this_method": true, "net_moment_μB_per_formula_unit": 5.36, "formation_energy_with_spin_orbit_eV_per_atom": -0.644, "band_gap_with_spin_orbit_eV": 0.0, "states_at_fermi_level_with_spin_orbit_per_eV_per_atom": 0.62, "dimensions_of_bonding": 3, "is_polar": false, "nearest_neighbours_Å": {"Sc–Au": 2.77, "Sc–Bi": 3.03}, "neighbours": {"Sc1": "1 Au at 3.11 Å, 4 Bi at 3.14 Å and 6 Sc (4 at 3.39 and 2 at 3.48 Å)", "Sc2": "2 Au at 2.77 Å, 2 Bi at 3.03 Å and 8 Sc (2 at 3.27, 4 at 3.39 and 2 at 3.48 Å)", "Au": "9 Sc (6 at 2.77 and 3 at 3.11 Å) [tricapped trigonal prism]", "Bi": "9 Sc (3 at 3.03 and 6 at 3.14 Å)"}, "lowest_mixture_of_other_formulas": [{"formula": "Sc2Bi", "space_group": "P4/nmm", "share_of_atoms": 0.667, "formation_energy_eV_per_atom": -0.66, "structure_is_by_analogy": true}, {"formula": "Sc2Au", "space_group": "Pnma", "share_of_atoms": 0.333, "formation_energy_eV_per_atom": -0.715, "structure_is_from": "the Materials Project"}], "energy_above_that_mixture_meV_per_atom": 29}, "run_times": {"relaxation_and_ground_state": ["The learned potential PET-MAD, first guess at the structure, which DFT may not use (9 atoms): 16 s on 4 vCPUs (AMD EPYC).", "r²SCAN single point, 9 runs (9 atoms): from 14 s (250 k-points, light settings) to 96 s (250 k-points, spin-polarised, light settings) on 4 vCPUs (AMD EPYC), summing to 7.4 min.", "r²SCAN single point, 5 runs (18 atoms, spin-polarised): from 33 s to 2.5 min (both of those: 5×5×5 k-mesh, light settings) on 16 vCPUs (AMD EPYC), summing to 8.4 min.", "r²SCAN relaxation, 2 runs (spin-polarised): 22 s (9 atoms, 250 k-points, 6 steps) and 1.7 min (18 atoms, 135 k-points, 5 steps) on 16 vCPUs (AMD EPYC).", "r²SCAN single point (18 atoms, 180 k-points, spin-polarised, light settings): 6.5 min on 16 vCPUs (AMD EPYC).", "r²SCAN single point with band energies (9 atoms, 576 k-points, bands at 120 k-points, spin-polarised): 42 s on 16 vCPUs (AMD EPYC).", "r²SCAN single point with density of states (9 atoms, 112 k-points, 896-point k-mesh for the density of states, spin-polarised): 16 s on 16 vCPUs (AMD EPYC).", "r²SCAN+SOC single point with density of states (9 atoms, 112 k-points, 896-point k-mesh for the density of states): 41 s on 16 vCPUs (AMD EPYC).", "Together these used 5.5 vCPU-hours."]}}